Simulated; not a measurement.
{"formula": "Rh2S3", "space_group": "Pbcn", "property": "an insulator's gap by GW with its levels iterated, and r²SCAN's screening held", "method": {"name": "evGW₀, starting from the crystal as relaxed in r²SCAN", "program": "VASP 6.6.1; our DFT code", "as_run": ["evGW₀, by VASP on top of our DFT code's G₀W₀, on the structure that r²SCAN relaxed in our DFT code, without spin–orbit coupling or phonons. The levels in G are iterated, while the orbitals and the screening stay r²SCAN's."], "by_quantity": ["band gap, least direct gap: evGW₀"], "in_general": "The quasiparticle levels are put back into the Green's function until they reproduce themselves, while the orbitals and the screening stay r²SCAN's. That suits s and p semiconductors, and fails where r²SCAN's bands are poor. Spin–orbit coupling and phonons are left out. On nine simple solids it missed measured gaps, with phonons' effect removed, by 0.1 eV on average and 0.4 at worst. Those tests extrapolated the basis, where this calculation takes our DFT code's correction for it, and their errors needn't hold where compact d or f levels form a band edge. Our DFT code calculates the first step and VASP the further cycles. Our own scripts extrapolate the first step in k-points, apply our DFT code's correction for the incomplete basis, add the cycles' change, and interpolate onto denser bands."}, "notes": ["evGW₀, by VASP on top of our DFT code's G₀W₀, on the structure that r²SCAN relaxed in our DFT code, without spin–orbit coupling or phonons. The levels in G are iterated, while the orbitals and the screening stay r²SCAN's."], "caution": "Some of these results are doubtful; see the notes after them.", "structure": {"cell": {"a": 8.513, "b": 6.005, "c": 6.163}, "sites": [["Rh", "8d", 0.1064, 0.2487, 0.0327], ["S", "4c", 0, 0.548, 0.25], ["S", "8d", 0.1515, 0.1092, 0.3935]], "relaxed_in": "r²SCAN", "starting_structure": "a measured one from the Crystallography Open Database"}, "values": {"band_gap_by_evGW₀_in_eV": 0.84, "least_direct_gap_by_evGW₀_in_eV": 0.84}, "notes_on_the_results": {"notes": ["Band gap by evGW₀: 0.84 eV, direct, at Γ.", "Between the two edge states r²SCAN gives a gap of 0.46 eV, one step of GW from it gives 0.76 and evGW₀ gives 0.84.", "One step keeps only the share Z of the correction, 0.75 at the top and 0.73 at the bottom.", "Convergence: the first step is our DFT code's, extrapolated in its k-mesh, and with that program's own correction for its incomplete basis, which VASP's cycles lack. What the cycles add to it is VASP's, on 4 k-points with the screening cut off at 100 eV. The numerical error is about ±0.27 eV, its largest part from the first step. That error's share from the basis isn't measured for this crystal, but is taken as 40% of G₀W₀'s correction for it, and at least 0.25 eV, with more for the cycles.", "The compact d levels of Rh converge very slowly with the basis in GW, so where they form a band edge, the gap rests on our DFT code's correction for that basis, and may be off by a few tenths of an eV. But its accuracy isn't established for Rh, where the error may be larger."], "on_the_method": {"caveats": ["The compact d levels of Rh converge very slowly with the basis in GW, so where they form a band edge, the gap rests on our DFT code's correction for that basis, and may be off by a few tenths of an eV. But its accuracy isn't established for Rh, where the error may be larger.", "The numerical error is about ±0.27 eV, its largest part from the first step. That error's share from the basis isn't measured for this crystal, but is taken as 40% of G₀W₀'s correction for it, and at least 0.25 eV, with more for the cycles."], "uncertainty_of_the_calculation": {"band gap": "0.27 eV"}}}, "run_times": {"this_calculation": ["Our DFT code, G₀W₀@r²SCAN quasiparticle energies with their ground state (20 atoms, 8 k-points, 819 bands, 100 eV screening cutoff): 3.5 min on 4 vCPUs (AMD EPYC).", "Our DFT code, G₀W₀@r²SCAN quasiparticle energies with their ground state (20 atoms, 18 k-points, 819 bands, 100 eV screening cutoff): 7.5 min on 16 vCPUs (AMD EPYC).", "Our DFT code, G₀W₀@r²SCAN quasiparticle energies without the basis correction, with their ground state (20 atoms, 18 k-points, 819 bands, 100 eV screening cutoff): 69 s on 4 vCPUs (Intel Xeon).", "Our DFT code, G₀W₀@r²SCAN quasiparticle energies with the basis correction, with their ground state (20 atoms, 18 k-points, 533 bands, 100 eV screening cutoff): 66 s on 4 vCPUs (Intel Xeon).", "Our DFT code, r²SCAN single point with band energies (20 atoms, 72 k-points, bands at 7 k-points): 16 s on 4 vCPUs (AMD EPYC)."]}}